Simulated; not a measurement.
{"property": "adsorption energy", "adsorbate": "SiH2(NEt2)2", "adsorbate_name": "bis(diethylamino)silane", "adsorbate_formula": "C8H22N2Si", "surface": "bare CoSi₂(111), ending in a Si–Co–Si trilayer", "series": ["Adsorption of the disubstituted silanes, SiH2X2, on bare CoSi₂(111), ending in a Si–Co–Si trilayer, changing the group X", "Adsorption of SiH2(NEt2)2 on bare silicides and aluminides, changing the compound"], "definition": "The energy of the slab with one adsorbate, less those of the relaxed clean slab and the free adsorbate, so that a negative one means binding. It has no zero-point, thermal or spin–orbit term.", "method": "Plane-wave PAW DFT, with a dipole correction and Gaussian smearing of 0.2 eV, extrapolated to none. r²SCAN+rVV10 relaxed the slabs at a cutoff of 570 eV with a shifted 3×3 mesh. rev-vdW-DF2 and vdW-DF2 each relaxed the lowest structure and its references again, with no search of its own (so a looser form may be lower in it) and with the slab scaled to its own lattice, at 510 eV (570 for vdW-DF2). The free adsorbate is in a box, at Γ with 0.01 eV of smearing, relaxed from a conformer that the learned potential OrbMol chose. The DFT code's cutoffs are the middle of a smooth edge, and its single points have its search for lower electronic states. The slab's runs have no spin.", "slab": "The slab was cut from the bulk crystal, with 3 Si–Co–Si trilayers. The lowest is held at the bulk's places. Its cell has 54 Si and 27 Co, and one adsorbate on one side, which is 0.91 per nm².", "search": "The learned potential PET-MAD with D3 and another learned potential proposed poses from 240 starts and 48 further moves. DFT took a few steps in 11 trials, and went on to relax 3. The search was for the whole molecule, and didn't look for its reactions, whose products may lie much lower. Starts were put in contact, so a barrier may lie between the gas and a structure here.", "known_errors": "This sort of face wasn't checked against measurements. On others r²SCAN+rVV10 mostly bound small adsorbates too strongly, with mean errors of 23% for atoms, radicals and CO on bare metals, 31% for other molecules there and 41% on bare conducting compounds. Against the RPA on its own structures, on Cu, Ru, Mo and TiN, r²SCAN+rVV10 bound molecules more strongly by 0.42 eV on average (44%, in 38 cases), and atoms and radicals by 0.45 eV (12%, in 17). rev-vdW-DF2 did so by 21% and 13%. In 70 random cases, two searches that were at least as thorough as this one differed by over 0.05 eV in five (by up to 1.2 eV, or about 50%), and in a sixth only one of them found a minimum with the molecule whole. So a lower structure is missed in a few per cent or more. In 25 cases, 1.3 to 2 times the area moved the energy by 0.02 eV on average (1%), and 0.19 at most. On ten metallic faces two more held layers moved CO's and O's energies by 0.06 eV on average (2%), and by 0.13 at most.", "doubts": ["Some of these results are doubtful; see the notes after them."], "adsorption_energy_eV": {"r²SCAN+rVV10": -2.27, "rev-vdW-DF2": -1.95, "vdW-DF2": null}, "why_null": {"vdW-DF2": "It didn't keep this form in that functional. It is split into C4H12NSi (bonded to the surface's Co and Si) and C4H10N (bonded to the surface's Si). Within the adsorbate 1 Si–N bond opened."}, "agreement": "The 2 functionals agree on the sign. They span 0.32 eV, or 14% of r²SCAN+rVV10's value.", "lower_product_from_another_start": {"about": "So in r²SCAN+rVV10 the whole adsorbate is at best metastable. The barrier to this wasn't calculated and may be high, and other products may lie lower.", "binding": "It is split into C8H21N2Si (bonded to the surface's Co and Si) and H (bonded to the surface's Co). Within the adsorbate 1 Si–H bond opened.", "energy_from_the_same_zero_eV": {"r²SCAN+rVV10": -3.02, "rev-vdW-DF2": -2.52, "vdW-DF2": -0.79}}, "in_r²SCAN+rVV10": {"geometry": {"about": "A bond here is a distance within 0.4 Å of the sum of two covalent radii, or 0.3 Å with H.", "binding": "Its Si is bonded to 1 Co of the surface; 2 of its N are each bonded to 1 Si of the surface.", "bonds_to_the_surface": {"adsorbate Si (which had bonds to 2 H and 2 N) to surface Co": {"ang": [2.33], "bond_index_ICOBI": [0.43]}, "adsorbate N (which had bonds to 2 C and 1 Si) to surface Si": {"ang": [1.86, 1.86], "bond_index_ICOBI": [0.64, 0.64]}}, "height_of_its_lowest_Si_over_the_outermost_Si_ang": 1.83, "its_most_changed_bonds_free_and_adsorbed_ang": {"Si–N": [[1.711, 2.077], [1.713, 2.073]], "C–N": [[1.455, 1.487], [1.458, 1.487], [1.455, 1.483], [1.457, 1.483]], "Si–H": [[1.489, 1.478], [1.491, 1.484]]}, "largest_move_in_the_slab_but_for_H_ang": {"Co": 0.24}, "shortest_distance_to_its_periodic_images_ang": 2.43}, "parts_of_the_energy_eV": {"straining_the_slab": 0.34, "straining_the_adsorbate": 5.01, "between_its_periodic_images_without_the_slab": -0.04, "joining_the_two_in_those_shapes": -7.58}, "rVV10's_term_within_the_whole_eV": -0.98, "bader_charges_e": {"net_on_the_adsorbate's_atoms": -0.86, "at_its_closest_bonds_before_and_after": {"adsorbate Si (which had bonds to 2 H and 2 N)": [3.02, 2.16], "surface Co": [-1.02, -1.02], "adsorbate N (which had bonds to 2 C and 1 Si)": [-1.55, -1.55], "surface Si": [0.4, 1.04]}}, "dipole_of_the_free_adsorbate_debye": 1.08, "work_function_clean_and_covered_eV": [5.33, 3.87], "d_band_centre_of_the_clean_site_from_the_fermi_level_eV": {"Co": -1.28}, "structure": {"about": "In Å, from the slab's nearest atom, with z along the outward normal.", "cell_ang": [[11.259, 0.0, 0.0], [-5.629, 9.75, 0.0], [0.0, 0.0, 32.0]], "adsorbate": ["Si 0.71 -1.91 1.69", "H -0.16 -2.40 2.78", "H 1.96 -1.19 2.04", "C -1.65 -0.38 3.89", "C -1.55 -0.15 2.39", "N -0.16 -0.03 1.86", "C 0.68 0.88 2.67", "C 0.12 2.27 2.86", "H -1.07 -1.25 4.22", "H -1.33 0.48 4.47", "H -2.69 -0.57 4.13", "H -2.01 -0.99 1.87", "H -2.12 0.74 2.12", "H 0.86 0.39 3.63", "H 1.65 0.94 2.17", "H -0.84 2.27 3.37", "H -0.01 2.78 1.90", "H 0.82 2.87 3.45", "C 0.83 -4.71 3.89", "C 1.08 -4.73 2.39", "N 1.89 -3.60 1.86", "C 3.10 -3.33 2.68", "C 4.01 -4.52 2.86", "H 0.37 -3.78 4.22", "H 1.73 -4.87 4.47", "H 0.13 -5.52 4.12", "H 1.56 -5.68 2.11", "H 0.12 -4.71 1.86", "H 3.64 -2.53 2.18", "H 2.76 -2.95 3.64", "H 4.39 -4.88 1.90", "H 4.88 -4.23 3.46", "H 3.52 -5.36 3.37"], "nearest_atoms_of_the_slab": ["Si 0.00 0.00 0.00", "Si 2.00 -3.48 0.00", "Co 0.13 -2.24 -0.54", "Si 0.05 -6.64 -0.21", "Si -3.72 -0.11 -0.21", "Si 1.96 3.15 -0.16", "Si 3.79 -6.63 -0.31", "Si 5.71 -3.36 -0.16", "Co 1.92 0.97 -0.80", "Co 3.81 -2.30 -0.80", "Si -1.81 -3.36 -0.06", "Co 1.92 -5.56 -0.93", "Co -1.85 0.96 -0.93", "Si 3.81 -0.12 -0.16", "Co 0.07 4.22 -0.84", "Co -1.80 -5.50 -0.75", "Co -3.66 -2.28 -0.75", "Si 0.06 -4.38 -1.50", "Si -1.76 -1.24 -1.50", "Si 1.94 -1.20 -1.52", "Si 3.82 -4.44 -1.55", "Si 0.07 2.05 -1.55"]}}, "as_the_other_functionals_relaxed_it": {"rev-vdW-DF2": {"lattice_longer_by_percent": 0.8, "bond_from_its_Si_to_Co_ang": 2.34}}, "orbital_levels_from_the_vacuum_eV": {"about": "An empty level within 1.2 eV of the vacuum is left out.", "r²SCAN+rVV10": {"free_adsorbate": {"highest_filled": -4.99}}}, "notes_on_the_results": {"doubts": ["It counts as whole, but has 2 Si–N bonds stretched by over 18%, and so has gone part of the way to a reaction."]}, "runs_below": "They are those on the slab with its adsorbate, and any that ran out of memory. The references' had like inputs, and are left out with their warnings. The first steps were stopped after six on purpose, which the DFT code can call a failure.", "run_times": ["relaxations with a learned potential, and not DFT (114 atoms): 46 s on one shared H100.", "search for poses with the learned potential PET-MAD-S 1.6.0 and D3 (114 atoms): 1,892 s on 16 vCPUs (AMD EPYC).", "r²SCAN+rVV10 first steps from several poses in the DFT code, 4 runs (114 atoms): 390 to 3,888 s each on 8 vCPUs (AMD EPYC, Intel Xeon).", "r²SCAN+rVV10 relaxation, 3 runs (114 atoms): 531 to 972 s each on 8 vCPUs (AMD EPYC, Intel Xeon).", "run in the DFT code that needed more memory: 704 s on 8 vCPUs (Intel Xeon).", "r²SCAN+rVV10 single point (114 atoms): 373 s on 16 vCPUs (AMD EPYC).", "r²SCAN+rVV10 single point (114 atoms): 381 s on 8 vCPUs (AMD EPYC).", "rev-vdW-DF2 relaxation, 2 runs (114 atoms): 245 to 559 s each on 8 vCPUs (AMD EPYC).", "rev-vdW-DF2 single point, 2 runs (114 atoms): 79 to 96 s each on 8 vCPUs (AMD EPYC).", "vdW-DF2 relaxation, 2 runs (114 atoms): 650 to 1,204 s each on 8 vCPUs (AMD EPYC).", "vdW-DF2 single point, 2 runs (114 atoms): 122 to 211 s each on 8 vCPUs (AMD EPYC, Intel Xeon)."]}